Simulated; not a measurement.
{"subject": "Segregation of P in place of Sc to the coincidence interface of Al3Sc(111) with Ti-terminated TiN(111)", "series": ["Guests in place of Sc at the coincidence interface of Al3Sc(111) with Ti-terminated TiN(111), in which the guest changes", "P in place of Sc at the interfaces of Al3Sc (L12), in which the other material or the faces that meet changes"], "method": "Plane-wave PAW r²SCAN, at a cutoff of 510 eV, with no spin–orbit coupling, zero-point energy or entropy. The periodic cell has 156 sites and one guest for every 0.87 nm² of the interface, 10.0 Å from its images. Its size is fixed, and its second interface, whose atoms are held, is 14.3 Å away across the Al3Sc. The learned potential PET-MAD proposed forms at the interface from 24 starts. r²SCAN relaxed 2 of those forms, mostly the likeliest to be lowest. The perfect crystal, in a cell of 108 sites, was searched likewise. Throughout, the perfect crystal included, the guest replaces one Sc atom. It may prefer another sort of site, which isn't compared here. A guest beside a vacancy wasn't tried, and a large one may lie lower there. Nor was it tried on the sites of the TiN or inside that, where it may lie lower. Relaxations ran to 0.015 eV/Å, looser than the program's default, on 4 k-points with a Gaussian smearing of 0.25 eV. Each energy is a single point on 28 k-points, at a smearing of 0.15 eV, with a search for lower electronic states, extrapolated to no smearing. In those the program solves a few k-points and interpolates to the rest, which isn't its default, and the search's trials take a coarser mesh. The other cells' meshes are about as dense. The other methods are such single points on r²SCAN's lowest structures, scaled to their own volume of Al3Sc: PBEsol (480 eV, lengths × 0.9961) and RPBE (480 eV, lengths × 1.0128). Neighbours are an element's atoms up to 1.25 times as far as its nearest. A Bader charge is left out where the program warned that the basins are ill-defined. A segregation energy is a form's energy less that of the guest's lowest form in the perfect crystal, so a negative one means that the interface binds it. Whether the guest would dissolve or precipitate isn't tested.", "known_errors": "In our tests on 6 cases at interfaces, twice the area moved the lowest segregation energy by 0.04 eV on average (8% of the mean size, and at most 0.11 eV), and the change in the work of separation by 0.07 eV on average (8% of the mean size, and at most 0.18 eV). Harder searches on other potentials found a form over 0.05 eV lower, in the bulk or at the interface, in none of 20 random cases, and on the faces in 4 of 20. None of those tests had a compound wire or SiO2. ", "lab_check": "Too few measurements could be compared to pass or fail our segregation energies at interfaces. Against the only one, a loosely measured enthalpy at Al's interface with Al₂O₃, r²SCAN bound the guest too weakly, by 57% of the measured size.", "clean_interface": {"method": "r²SCAN", "surface_cells_of_wire_and_partner": [1, 4], "angle_between_their_shortest_lattice_vectors_deg": 0.0, "wire_strain_percent": 0, "partner_principal_strains_percent": [-3.4, -3.4], "wire_thickness_A": 14.3, "partner_thickness_A": 9.7, "wire_atoms_in_a_full_layer": 12, "wire_atoms_added_at_the_interface": 0, "wires_outer_layers": [{"atoms": 12, "spacing_from_the_partners_first_layer_A": 2.33}], "pairs_across_the_interface": {"Al-N": {"shortest_A": 3.82}, "Al-Ti": {"shortest_A": 2.82, "within_3.37_A": {"pairs_per_nm2": 31.1, "mean_A": 2.82}}, "Sc-N": {"shortest_A": 4.02}, "Sc-Ti": {"shortest_A": 3.0, "within_3.96_A": {"pairs_per_nm2": 10.4, "mean_A": 3.0}}}, "work_of_separation_J_m2": 3.97, "work_of_parting_one_layer_within_the_wire_J_m2": 2.72, "found_by": "learned potentials' searches over translations and the number of the wire's formula units, with the lowest forms relaxed in r²SCAN. The orientation and termination were chosen, and the interface was kept sharp."}, "in_the_perfect_crystal": [{"form": "in place of Sc", "r²SCAN": {"site_without_the_guest": {"neighbours": "12 Al at a mean 2.89 Å", "Voronoi_volume_A3": 17.1}, "guest_off_that_site_A": 1.06, "guest_to_neighbours_A": {"Al": [2.38, 2.38, 2.38, 2.38], "Sc": [2.99]}, "guest_Voronoi_volume_A3": 16.3, "largest_move_of_the_host_A": 0.13, "guest_Bader_charge_e": -2.54}}], "at_the_interface": [{"form": "in place of Sc, 1.3 Å from the plane", "such_places_per_nm2": 3.46, "r²SCAN": {"site_without_the_guest": {"neighbours": "9 Al at a mean 2.88 Å and 3 Ti at a mean 3.00 Å", "Voronoi_volume_A3": 17.4}, "guest_off_that_site_A": 0.59, "guest_to_neighbours_A": {"Ti": [2.5, 2.5, 2.51], "Al": [2.88, 2.88, 2.88, 2.88, 2.88, 2.88, 3.17, 3.17, 3.17]}, "guest_Voronoi_volume_A3": 16.0, "largest_move_of_the_host_A": 0.16, "guest_Bader_charge_e": -1.67, "segregation_energy_eV": -2.0}}, {"form": "in place of Sc, 3.0 Å from the plane", "such_places_per_nm2": 3.46, "r²SCAN": {"site_without_the_guest": {"neighbours": "12 Al at a mean 2.92 Å", "Voronoi_volume_A3": 17.6}, "guest_off_that_site_A": 1.11, "guest_to_neighbours_A": {"Al": [2.38, 2.38, 2.45, 2.45], "Sc": [2.86]}, "guest_Voronoi_volume_A3": 16.7, "largest_move_of_the_host_A": 0.17, "guest_Bader_charge_e": -2.4, "segregation_energy_eV": -0.16}}], "lowest_form": {"segregation_energy_eV": {"r²SCAN": -2.0, "PBEsol": -2.06, "RPBE": -1.79}, "agreement": "The methods agree on the sign. In r²SCAN, PBEsol and RPBE the interface binds the guest. They span 0.27 eV, or 13% of the largest."}, "cohesion": {"method": "The cell is parted between its two materials by 13 Å of vacuum, with a dipole correction, and relaxed. The change in the work of separation is the guest's energy on the faces less that in its lowest form at the interface (Rice and Wang's measure), so a positive one strengthens it and a negative one embrittles it. This is ideal brittle parting, with no plasticity, and it matters only as far as the guest gathers there. r²SCAN relaxed 5 forms on the faces, all but one from the potential. The two materials stay joined at the cell's second interface.", "lab_check": "This sort missed its lab check, of the sign of a guest's effect on adhesion. With the guest in the lowest form that counted on either face, r²SCAN (in some cases r²SCAN+rVV10) had the right sign in 12 of 13 cases where it lowers a measured adhesion, and in 6 of 11 where it raises one (3 of 11 before we found values on oxides' faces unsound, and stopped counting them). With the guest kept on the wire's face those were 9 of 13 and 9 of 11. Most of the measurements are loose, and a bare face can be far more reactive than a real one.", "doubts": ["Some of these results are doubtful; see the notes after them."], "with_the_guest_on_the_face_of_the_wire": {"form": "0.8 Å beyond the outermost plane of the face of Al3Sc, with one Sc site left empty 3.7 Å away", "r²SCAN": {"site_without_the_guest": {"neighbours": "9 Al at a mean 2.88 Å"}, "guest_off_that_site_A": 3.7, "guest_to_neighbours_A": {"Al": [2.33, 2.37, 2.37], "Sc": [3.17, 3.24, 3.25]}, "largest_move_of_the_host_A": 0.66, "change_in_work_function_eV": -0.06, "segregation_energy_eV": -2.22}, "change_in_work_of_separation_eV_per_guest": {"r²SCAN": -0.22, "PBEsol": 0.37, "RPBE": 0.02}, "at_this_coverage": {"r²SCAN": {"J_m2": -0.04, "percent_of_the_clean_work": -1.0}}, "agreement": "The methods disagree on the sign. In r²SCAN it lowers the work of this parting, which isn't the easiest. In PBEsol it raises the work of this parting, which isn't the easiest. In RPBE the value is within 0.05 eV of zero. They span 0.59 eV, or 159% of the largest."}, "with_the_guest_on_the_face_of_the_other_material": {"form": "1.8 Å beyond the outermost plane of the face of TiN, with one Sc site left empty on the other face", "r²SCAN": {"site_without_the_guest": {"neighbours": "9 Al at a mean 2.88 Å"}, "guest_to_neighbours_A": {"Ti": [2.43, 2.44, 2.44]}, "largest_move_of_the_host_A": 0.14, "guest_Bader_charge_e": -1.33, "change_in_work_function_eV": 0.23, "segregation_energy_eV": -2.39}, "change_in_work_of_separation_eV_per_guest": {"r²SCAN": -0.38, "PBEsol": -0.09, "RPBE": -0.3}, "at_this_coverage": {"r²SCAN": {"J_m2": -0.07, "percent_of_the_clean_work": -1.8}}, "agreement": "The methods agree on the sign. In r²SCAN, PBEsol and RPBE it lowers the work of separation of the interface. They span 0.29 eV, or 76% of the largest."}, "notes_on_the_results": {"doubts": ["In r²SCAN, PBEsol and RPBE, on the faces, the cell without the guest is magnetic, and the guest can change its moments.", "The clean Al3Sc parts more easily within itself, so this isn't where the joint would break, and its own atoms may also gain by staying on the other face."]}}, "structure": {"about": "The lowest form at the interface, relaxed in r²SCAN, in Å, from the guest outwards. The interface is normal to z.", "cell": [[8.669, 5.005, 0.0], [-8.669, 5.005, 0.0], [0.0, 0.0, 23.978]], "atoms": "P 0.00 0.00 0.00; Ti 1.42 -0.82 1.89; Ti 0.00 1.64 1.89; Ti -1.43 -0.82 1.89; Al 2.85 -0.02 -0.41; Al 1.44 -2.46 -0.41; Al 1.41 2.48 -0.41; Al -1.41 2.48 -0.41; Al -1.44 -2.46 -0.41; Al -2.85 -0.02 -0.41; Al 0.00 1.62 -2.72; Al 1.40 -0.81 -2.73; Al -1.41 -0.81 -2.73; N 1.45 0.84 3.06; N 0.00 -1.68 3.06; N -1.46 0.84 3.06; Ti 2.91 1.68 1.84; Ti 0.00 -3.37 1.84; Ti -2.92 1.68 1.84; Ti 0.00 0.00 4.30; Sc 2.91 1.68 -2.85; Sc 0.00 -3.37 -2.85; Sc -2.92 1.68 -2.85; N 2.89 -1.67 3.06; N 0.00 3.34 3.06; N -2.89 -1.67 3.06; Ti 4.30 -0.83 1.88; Ti 1.43 4.14 1.88; Ti -1.44 4.14 1.88; Ti 2.87 -3.32 1.88; Ti -2.87 -3.32 1.88; Ti -4.31 -0.83 1.88; Al 4.26 -2.46 -0.41; Al 0.00 4.92 -0.41; Al -4.26 -2.46 -0.40; Ti 2.89 0.00 4.29; Ti 1.44 2.50 4.29; Ti -1.45 2.50 4.29; Ti -2.89 0.00 4.29; Ti 1.44 -2.50 4.29; Ti -1.45 -2.50 4.29; Al 2.87 -3.31 -2.86; Al 1.42 4.14 -2.86; Al 4.30 -0.84 -2.86; Al -1.43 4.14 -2.86; Al -2.88 -3.31 -2.86; Al -4.30 -0.84 -2.86; N 2.89 3.33 3.05; N 4.33 0.84 3.05; N -4.34 0.84 3.05; Al 1.44 0.83 -5.20; Al -1.45 0.83 -5.20; Al 0.00 -1.67 -5.20; Sc 5.78 0.00 -0.59; N 0.00 1.67 5.57; Sc -5.78 0.00 -0.59; N 1.44 -0.84 5.57; N -1.45 -0.84 5.57; Sc 0.00 3.33 -5.21; Sc 2.89 -1.67 -5.21; Sc -2.89 -1.67 -5.21; N 2.89 1.67 5.57; N -2.89 1.67 5.57; N 0.00 -3.34 5.57; Ti 4.33 2.50 4.29; Ti 0.00 5.00 4.29; Ti -4.34 2.50 4.29; N 5.77 -1.67 3.05; Al 2.88 3.33 -5.23; Al 4.33 0.83 -5.23; Al -2.89 3.33 -5.23; Al 1.44 -4.17 -5.23; Al -4.33 0.83 -5.23; Al -1.44 -4.17 -5.23; Ti -1.45 0.83 6.85; Ti 1.44 0.83 6.85; Ti 0.00 -1.67 6.85; N 1.44 4.17 5.56; N 4.33 -0.84 5.56; N -1.45 4.17 5.56; N 2.89 -3.34 5.56; N -4.33 -0.84 5.56; Ti 5.78 0.00 4.28; Ti -5.78 0.00 4.28; Sc 0.00 0.00 -7.59; Ti 0.00 3.33 6.85; Ti 2.89 -1.67 6.85; Ti -2.89 -1.67 6.85; N 7.23 0.83 3.05; N -7.23 0.83 3.05; N 0.00 0.00 8.07; Al 1.45 2.50 -7.59; Al -1.45 2.50 -7.59; Al 1.44 -2.51 -7.59; Al 2.89 0.00 -7.59; Al -2.89 0.00 -7.59; Al -1.44 -2.51 -7.59; Ti 4.34 0.83 6.84; Ti -4.34 0.83 6.84; N 5.78 1.67 5.56; N 1.45 2.50 8.08; N -1.45 2.50 8.08; N 2.89 0.01 8.08; N -2.89 0.01 8.08; N 1.44 -2.51 8.08; N -1.44 -2.51 8.08; Al 4.33 2.50 -7.59; Al -4.33 2.50 -7.59; Al 0.00 -5.00 -7.59; Ti 5.78 -1.67 6.84; Ti -5.78 -1.67 6.84; Ti 0.00 1.66 9.24; Ti 1.44 -0.83 9.24; Ti -1.44 -0.83 9.24; N 4.33 2.50 8.08; N -4.33 2.50 8.08; N 0.00 -5.00 8.08; Sc 5.78 0.00 -7.61; Sc -5.78 0.00 -7.61; Ti 2.89 1.67 9.30; Ti -2.89 1.67 9.30; Ti 0.00 -3.34 9.30; N 5.78 0.00 8.07; N -5.78 0.00 8.07; Ti 7.22 0.83 6.84; Ti -7.22 0.83 6.84; Al 1.43 -0.83 -9.96; Al -1.43 -0.83 -9.96; Al 0.00 1.64 -9.96; Ti 4.34 -0.83 9.24; Ti -4.34 -0.83 9.24; Sc -2.89 1.67 -9.98; Sc 2.89 1.66 -9.98; Sc 0.00 -3.34 -9.98; Al -4.35 -0.83 -9.97; Al 4.35 -0.83 -9.97; Ti 5.78 1.66 9.24; Ti -5.78 1.66 9.24; Al 5.78 1.64 -9.97; Al -5.78 1.64 -9.97; Al 1.40 0.80 11.54; Al -1.40 0.80 11.54; Al 0.00 -1.62 11.54; Ti 7.22 -0.83 9.24; Ti -7.22 -0.83 9.24; Sc 0.00 3.33 11.73; Sc 2.89 -1.67 11.73; Sc -2.89 -1.67 11.73; Al 7.21 -0.83 -9.97; Al -7.21 -0.83 -9.97; Al 4.38 0.80 11.54; Al -4.38 0.80 11.54; Al 5.78 -1.62 11.54; Al -5.78 -1.62 11.54; Al 7.18 0.80 11.54; Al -7.18 0.80 11.54"}, "run_times": ["relaxations with the learned potential PET-MAD, which propose the guest's sites, 3 runs (108 to 156 atoms): 86 to 167 s each on 16 vCPUs (AMD EPYC).", "r²SCAN relaxation, 6 runs (108 to 156 atoms): 79 to 338 s each on 8 vCPUs (AMD EPYC, Intel Xeon).", "r²SCAN single point, with a search for lower electronic states, in the DFT code, 2 runs (108 atoms): 291 to 355 s each on 8 vCPUs (AMD EPYC, Intel Xeon).", "PBEsol stresses of the perfect crystal, for its lattice, in the DFT code (4 atoms): 5 s on 16 vCPUs (AMD EPYC).", "PBEsol single point, with a search for lower electronic states, in the DFT code, 2 runs (108 atoms): 114 to 137 s each on 8 vCPUs (AMD EPYC, Intel Xeon).", "RPBE stresses of the perfect crystal, for its lattice, in the DFT code (4 atoms): 5 s on 16 vCPUs (AMD EPYC).", "RPBE single point, with a search for lower electronic states, in the DFT code, 2 runs (108 atoms): 166 to 231 s each on 8 vCPUs (AMD EPYC, Intel Xeon).", "r²SCAN single point, with a search for lower electronic states, in the DFT code, 2 runs (156 atoms): 36 to 145 s each on one H200.", "r²SCAN single point, with a search for lower electronic states, in the DFT code, 2 runs (156 atoms): 510 to 602 s each on 16 vCPUs (AMD EPYC, Intel Xeon).", "PBEsol single point, with a search for lower electronic states, in the DFT code (156 atoms): 358 s on 16 vCPUs (Intel Xeon).", "PBEsol single point, with a search for lower electronic states, in the DFT code, 2 runs (156 atoms): 19 to 53 s each on one H200.", "RPBE single point, with a search for lower electronic states, in the DFT code (156 atoms): 1,459 s on 16 vCPUs (Intel Xeon).", "RPBE single point, with a search for lower electronic states, in the DFT code, 2 runs (156 atoms): 28 to 59 s each on one H200.", "r²SCAN relaxation (156 atoms): 30 s on one H200.", "r²SCAN relaxation, 5 runs (156 atoms): 665 to 1,719 s each on 16 vCPUs (Intel Xeon).", "r²SCAN relaxation, 2 runs (156 atoms): 20 to 23 s each on one H100.", "r²SCAN single point, with a search for lower electronic states, in the DFT code, 2 runs (156 atoms): 127 to 132 s each on one H100.", "PBEsol single point, with a search for lower electronic states, in the DFT code, 2 runs (156 atoms): 55 to 88 s each on one H100.", "RPBE single point, with a search for lower electronic states, in the DFT code, 2 runs (156 atoms): 61 to 73 s each on one H100."]}